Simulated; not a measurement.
{"formula": "Cs3BiU2S9", "space_group": "P-3m1", "property": "electric field gradients and quadrupole couplings", "method": {"name": "r²SCAN+rVV10", "program": "dft", "known_error": "In our tests on 74 crystals, 83 quadrupole couplings of various elements lay typically 10% from the measured ones, and within 25% four times in five, though small ones can be far off."}, "notes": ["The gradients are for atoms at rest. Vzz is the tensor's principal value of largest size. A coupling is the size of eQVzz/h, for the isotope's tabulated quadrupole moment Q (Stone, IAEA, INDC(NDS)-0833, 2021, and for Bi arXiv:2503.19488). A site's number counts its element's sites in the structure's order. The gradients are calculated with harder PAW data than usual, which can change the gradients at elements other than Bi by about a tenth.", "Spin–orbit coupling is left out, which can move the gradients at and beside Bi and U. In our tests it moved some heavy elements' by next to nothing, and Bi's in Bi₂Se₃ by over half.", "The remaining notes are on the crystal's structure and ground state.", "The ground state's two gaps alone don't show whether spin–orbit coupling has inverted the bands.", "Without spin–orbit coupling, the gap in r²SCAN+rVV10 of a compound of Pb, Bi or Po can be far wider than the real one, as it is in PbTe and Bi₂Te₃.", "With spin–orbit coupling a gap in r²SCAN+rVV10 is usually too narrow, unless the bands are inverted, so it needn't be nearer the real one than the gap without."], "values": {"sites": {"Cs1": {"Vzz_1e21_V_per_m2": 0.56, "asymmetry": 0.0, "isotope": "133Cs", "quadrupole_coupling_size_MHz": 0.046, "highest_NQR_line_MHz": 0.01}, "Cs2": {"Vzz_1e21_V_per_m2": -0.162, "asymmetry": 0.0, "isotope": "133Cs", "quadrupole_coupling_size_MHz": 0.013, "highest_NQR_line_MHz": 0.003}, "Bi": {"Vzz_1e21_V_per_m2": 0.62, "asymmetry": 0.0, "Vzz_axis": "along c", "isotope": "209Bi", "quadrupole_coupling_size_MHz": 6.28, "highest_NQR_line_MHz": 1.05}, "U": {"Vzz_1e21_V_per_m2": null}, "S1": {"Vzz_1e21_V_per_m2": 1.65, "asymmetry": 0.02, "isotope": "33S", "quadrupole_coupling_size_MHz": 2.76, "highest_NQR_line_MHz": 1.38}, "S2": {"Vzz_1e21_V_per_m2": 4.51, "asymmetry": 0.0, "isotope": "33S", "quadrupole_coupling_size_MHz": 7.56, "highest_NQR_line_MHz": 3.78}}}, "structure": {"cell": {"a": 7.39, "c": 9.107}, "sites": [["Cs", "1a", 0, 0, 0], ["Cs", "2d", "1/3", "2/3", 0.3374], ["Bi", "1b", 0, 0, 0.5], ["U", "2d", "1/3", "2/3", 0.8349], ["S", "3e", 0.5, 0, 0], ["S", "6i", 0.1732, 0.8268, 0.6807]], "relaxed_in": "r²SCAN+rVV10", "starting_structure": "a calculated one from the Alexandria database"}, "ground_state": {"method": "r²SCAN+rVV10", "program": "dft", "energy_above_hull_meV_per_atom": 38, "magnetic_order": "none"}, "notes_on_the_results": {"notes": ["In 10²¹ V/m², Vzz comes out as +2.43 (asymmetry 0.00) at U. That isn't given as a value, since the f shell may be partly filled, and this calculation can't be relied on for which of its orbitals are filled.", "By Löwdin's projections, Bi's p orbital along the axis of Vzz holds 0.69 electrons, and the two across it 0.70 each on average. These counts move charge from anions to cations, so they compare only between sites with like neighbours, and to about 0.03 electron. In our tests an imbalance of under 0.2 electron followed the gradient poorly."]}, "run_times": {"this_property": ["r²SCAN+rVV10 single point with electric field gradients (15 atoms, 100 k-points, 800 eV cutoff): 64 s on 16 vCPUs (Intel Xeon).", "r²SCAN+rVV10 single point (15 atoms, 100 k-points): 57 s on 4 vCPUs (Intel Xeon).", "Together these used 21 vCPU-minutes."]}}